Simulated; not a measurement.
{"formula": "CuScO2", "space_group": "P6_3/mmc", "property": "point defect", "of": {"defect": "Sc vacancy"}, "method": {"name": "r²SCAN supercell at one k-point, searched from several starting structures in PBEsol, corrected for its size, and set against HSE06's band edges", "program": "VASP 6.6.1, with our DFT code for the band edges and the permittivity, and pydefect 0.10.1 for the correction", "known_error": "This sort of defect wasn't checked systematically, but donors' levels deeper than 0.1 eV were 0.4 eV from measured ones on average, and anion vacancies' 0.6 eV, and localised holes were up to 0.8 eV too deep; formation energies were 0.5 eV off for Schottky and Frenkel pairs, nearly all in halides, and a like calculation of neutral oxygen vacancies was 0.8 eV off."}, "notes": ["Charges from +1 to −3 were calculated, in a supercell of 72 atoms whose images lie 9.6 Å apart. There, at one mean-value k-point, away from Γ, VASP relaxed 19 defect structures with PBEsol, and then, with r²SCAN, the best at each charge that the defect held. A relaxation stops, often at its first step in the second functional, once it is predicted to gain under 4 meV more in the first or 8 meV in the second, and that gain is counted. One that runs out of steps may have up to 50 meV left. The size correction (after Kumagai and Oba) uses a static permittivity of 8.0 to 14.7 by axis.", "At a charge of −1 or above, the vacancy's holes can bond the anions around it in many ways. So further starting structures brought those anions together, or moved one towards the empty site. The most promising new structures, if any, were also relaxed in r²SCAN, and count where it finds them clearly lower. A still lower one isn't ruled out.", "The remaining notes are on the crystal's structure and ground state.", "r²SCAN binds monovalent Cu in oxides too weakly against divalent Cu and the metal, by about 0.1 eV for each Cu atom in our test against measurement. So it makes Cu₂O unstable against CuO and Cu, though the real one is stable.", "r²SCAN puts Cu's and Ag's filled d levels too high, so such a compound's gap is typically 0.8 to 1.5 eV too narrow, and can close."], "caution": "Some of these results are doubtful; see the notes after them.", "structure": {"cell": {"a": 3.216, "c": 11.351}, "sites": [["Cu", "2c", "1/3", "2/3", 0.25], ["Sc", "2a", 0, 0, 0], ["O", "4f", "1/3", "2/3", 0.0895]], "relaxed_in": "r²SCAN", "starting_structure": "a measured one from the Crystallography Open Database"}, "values": {"host_band_gap_eV": 3.67, "stable_charges": [-1, -2, -3], "further_charges_may_be_stable": true, "transition_levels": [{"charges": "-1/-2", "above_valence_band_eV": null, "below_conduction_band_eV": null}, {"charges": "-2/-3", "above_valence_band_eV": 1.03, "below_conduction_band_eV": 2.63, "kind": "hole localised at the defect"}], "formation_energy_with_fermi_level_at_valence_band_top_eV": {"-1": null, "-2": 5.79, "-3": 6.82}, "formation_energy_with_fermi_level_in_mid_gap_eV": 1.32, "growth_for_these_energies": {"favours_the_defect": "most", "chemical_potentials_from_elements_at_0_K_eV": {"Sc": -7.33}, "in_equilibrium_with": ["the phases into which the crystal would decompose, in its place", "elemental Cu", "solid CuO from the Materials Project", "solid Sc₂O₃ from the Materials Project"]}, "unpaired_electrons": {"-2": 1, "-3": 0}, "capture_of_a_carrier": {"charge_before": -2, "captures": "electron", "zero_phonon_line_eV": 2.63, "relaxation_energy_eV": 0.54, "mean_phonon_energy_meV": 64, "huang_rhys_factor": 8.4, "classical_barrier_to_nonradiative_capture_eV": 2.01, "emission_peak_if_radiative_eV": 2.09, "emission_width_at_300_K_eV": 0.48}}, "ground_state": {"method": "r²SCAN", "program": "our DFT code", "energy_above_hull_meV_per_atom": 12, "magnetic_order": "none"}, "notes_on_the_results": {"notes": ["Aligned by the mean electrostatic potential, HSE06's valence-band top lies 0.69 eV below r²SCAN's, and its conduction-band bottom 0.36 eV above r²SCAN's, whose gap is 2.62 eV with the supercell's settings. Unless it is said below, a deep level stays put while those edges move, so its depth changes by that edge's shift.", "The level (−1/−2) isn't given: a further hole may well be held like the one before it, but this method can't show how deeply. At the level (−2/−3) the hole is localised on and around one Cu (one with 2 O neighbours). Its energy is taken from the orbital that it empties, in the distorted cell with that orbital filled, since r²SCAN would spread it out, and moves with the valence-band top from r²SCAN to HSE06. It isn't known whether the defect can turn positive.", "At a charge of −3, its 6 nearest O (at first 2.12 Å away) move about 0.25 Å outwards. At a charge of −2 the defect has the localised hole. 55% of its orbital is on one Cu, with 25% on one O nearby. The Cu's 2 bonds to O, of 1.77 to 1.82 Å, shorten by between 0.02 and 0.05 Å. The Cu moves 0.21 Å relative to those neighbours.", "These energies put the crystal 12 meV per atom above its competing phases of other formulas, which is within the functional's error, so it is taken as level with them, which narrows the chemical potentials' range or fixes them.", "At a charge of −2 the defect can capture an electron from the conduction-band bottom, which frees 2.63 eV. The atoms then move, by 2.6 amu^½ Å in mass-weighted distance, and give 0.54 eV to phonons, so the emission peaks at 2.09 eV. Of that relaxation, 0.25 eV is the correction for the cell's size, mostly for the ions' polarisation beyond it. The motion and its forces are only those within the cell. By the forces that set off that motion, the phonons' mean energy is 64 meV, and so the Huang–Rhys factor is 8.4. That makes the band 0.44 eV wide at half its height in the cold, and 0.48 eV at 300 K. The two states' parabolas cross 2.0 eV up, which is the classical barrier to capture without light. Any error in HSE06's gap passes into these energies. Stiff modes rule the phonons' mean energy, so the Huang–Rhys factor is a lower bound. The electron is taken from its band's edge, though by this method it first traps itself in this crystal, by perhaps 0.50 eV, which would lower the zero-phonon line by as much. In our tests in GaN, this method's emission peaks were 0.15 to 0.9 eV too low.", "These further numbers aren't settled. A state at a charge of −1 isn't counted, since this method can't put a further, loosely held hole on the same footing as the trapped first one. A state at a charge of −2 isn't counted, since some of the charge is in a band. If they are counted, then by r²SCAN's own states, at −1, −2 and −3, without the trapped one, (−1/−2) lies 0.24 eV above the valence-band top, and (−2/−3) lies 0.58 eV above the valence-band top. A carrier in a wide orbital is counted from its band edge there, and moves with it from r²SCAN to HSE06. The energy of so spread a hole depends on the cell. At its one k-point, the perfect crystal's highest filled level lies 0.01 eV below the valence-band top.", "With the Fermi level at the valence-band top, Cu on Sc's site and a distant vacancy of Cu together cost 2.7 eV less, so there this vacancy may turn into such a pair. Whether a charge more positive than −1 is stable isn't known, since that turns on an energy that this method can't give.", "These numbers aren't settled, and are only for information. With the Fermi level at the valence-band top, the formation energy came out at 5.34 eV or less at a charge of 0 and 5.54 eV or less at −1. A bound isn't a run's energy, but that of the next charge with a weakly bound carrier added.", "O₂ is taken as no richer than at 1000 K and 1 bar, and all else is at 0 K. With the Fermi level less than 1.39 eV below the conduction-band bottom its energy is below zero, so it would form until it had pushed the Fermi level back.", "The size correction reaches 2.1 eV, so the energy at a charge of −3 is less sure. HSE06 often makes so wide a gap too narrow, by a few tenths of an eV or, in the widest, by over 2 eV, so levels may lie further from one edge or both than is given, and one just inside the true gap may be missed. The edges' error also passes into the formation energies of charged states, and of those with a shallow or localised carrier."]}, "run_times": {"this_property": ["Our DFT code, r²SCAN single point (8 atoms, 98 k-points): 5 s on 4 vCPUs (AMD EPYC).", "Our DFT code, HSE06 single point with band energies (8 atoms, 98 k-points, bands at 4 k-points): 30 s on 16 vCPUs (AMD EPYC).", "Our DFT code, r²SCAN single point with band energies (8 atoms, 243 k-points, bands at 4 k-points): 5 s on 4 vCPUs (AMD EPYC).", "Our DFT code, r²SCAN DFPT Γ-point phonons, permittivity and Born charges with their ground state (8 atoms, 243 k-points, further k-points of its own for the field's response): 18 s on 16 vCPUs (AMD EPYC).", "pydefect, finite-size charge corrections, 24 runs: 2 to 7 s each on 4 vCPUs, summing to 70 s.", "Its runs, timed or not, include those on the perfect crystal, and any on an element, but not those behind its hull of competing phases."]}}